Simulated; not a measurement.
{"formula": "CuGaF5", "space_group": "Immm", "property": "dielectric response", "method": {"name": "r²SCAN finite displacements for the vibrations and the Born charges, by forces and Berry phases, and HSE06 perturbation theory for the electronic permittivity, at 0 K, in its magnetic order and averaged over that order's domains", "program": "dft", "known_error": "In our tests of this method on magnetic insulators in which HSE06 gave a value, most of them with a U, the electronic permittivity was typically 5% from the measured one (12 crystals, whose mean errors reached 10%), and the static one typically 7% (15, many measured at room temperature, whose mean errors reached 21%)."}, "notes": ["Perturbation theory here doesn't take r²SCAN with spin, so the electronic permittivity is HSE06's, on the same structure.", "The indices and the reflectance, at normal incidence, hold well below the gap and above the vibrations, and the polarisability is by Clausius and Mossotti's relation. A single permittivity is a mean over directions, and the single index and the reflectance follow from the mean electronic permittivity. The principal indices are listed lowest first, and the birefringence is their spread.", "Tensors have x along a and y in the plane of a and b, and a Born tensor is that of the atom at its site's listed position, with a row for each direction of the field. An element's sites are numbered in the structure's order.", "The listed frequencies are harmonic, at Γ and transverse, with each degenerate set given once, and a negative one is imaginary. Stability away from Γ wasn't calculated.", "The remaining notes are on the crystal's structure and ground state.", "r²SCAN can choose the wrong magnetic order, or give one to a crystal that really has none."], "caution": "Some of these results are doubtful; see the notes after them.", "structure": {"cell": {"a": 3.698, "b": 6.223, "c": 7.455}, "sites": [["Cu", "2a", 0, 0, 0], ["Ga", "2c", 0.5, 0.5, 0], ["F", "2d", 0.5, 0, 0.5], ["F", "4h", 0, 0.3009, 0.5], ["F", "4i", 0, 0, 0.2457]], "relaxed_in": "r²SCAN", "starting_structure": "a calculated one from the Alexandria database"}, "values": {"static_permittivity": null, "electronic_permittivity": 2.22, "ionic_permittivity": null, "refractive_index": 1.49, "principal_refractive_indices": [1.471, 1.491, 1.508], "birefringence": 0.038, "reflectance_below_the_gap": 0.039, "electronic_polarisability_Å3_per_formula_unit": 5.92, "static_permittivity_tensor": null, "electronic_permittivity_tensor": [[2.22, 0, 0], [0, 2.16, 0], [0, 0, 2.27]], "born_charges_e": [{"site": "Cu", "mean": 2.23, "tensor": [[2.33, 0, 0], [0, 1.86, 0], [0, 0, 2.51]]}, {"site": "Ga", "mean": 3.34, "tensor": [[3.2, 0, 0], [0, 3.26, 0], [0, 0, 3.55]]}, {"site": "F1", "mean": -1.16, "tensor": [[-1.93, 0, 0], [0, -0.84, 0], [0, 0, -0.7]]}, {"site": "F2", "mean": -1.12, "tensor": [[-1.19, 0, 0], [0, -1.53, 0], [0, 0, -0.64]]}, {"site": "F3", "mean": -1.09, "tensor": [[-0.61, 0, 0], [0, -0.6, 0], [0, 0, -2.04]]}], "infrared_active_frequencies_cm-1": [97, 113, 162, 177, 190, 234, 252, 256, 327, 485, 614, 668], "permittivity_that_each_adds": null, "other_optical_frequencies_cm-1": [-58, 89, 167, 265, 465, 628], "highest_polar_longitudinal_frequency_cm-1": 731}, "ground_state": {"method": "r²SCAN", "program": "dft", "energy_above_hull_meV_per_atom": 62, "magnetic_order": "antiferromagnetic"}, "notes_on_the_results": {"notes": ["The static permittivity is too unsure to count as a result. A vibration at Γ is imaginary, at 58i cm⁻¹, so in r²SCAN the crystal would distort, unless zero-point motion or heat holds it. The ions' response holds only at a minimum. Moving the atoms along the vibration at 58i cm⁻¹ would lower the space group to C2/m. As calculated, the static permittivity would be 9.29 along a, 13.0 along b and 5.64 along c, with a mean of 9.31.", "The lowest optical vibration's kinetic energy is 100% F, and the highest one's 87% F and 13% Ga.", "By site, the lowest vibration's kinetic energy is 62% F3 and 38% F2.", "Where the gap without exact exchange is narrow or closed, as it is here, HSE06's electronic permittivity can be far off.", "The structure's symmetry forbids piezoelectricity.", "For comparison, the crystal was relaxed again and calculated wholly in PBEsol, with a U of 7 eV on Cu. Its volume there is 4.2% larger, and its space group is C2/m. Its gap on the k-mesh is then 3.45 eV. That gives a mean electronic permittivity of 2.43 and no firm static one, with the lowest vibration at 51i cm⁻¹. That relaxation, and any run in PBEsol with phonons or Berry phases, count in this record's times, but not in its values.", "The remaining notes are on the crystal's structure and ground state.", "Without a U, the gap in r²SCAN of a compound with moments on an open d shell can be several times too narrow."]}, "run_times": {"this_property": ["r²SCAN finite-difference Γ-point phonons with their ground state (14 atoms, 144 k-points, spin-polarised): 4.4 min on 16 vCPUs (Intel Xeon).", "r²SCAN single point with Berry-phase polarisation, 15 runs (14 atoms, 245 k-points, spin-polarised): 13 to 56 s each on 16 vCPUs (Intel Xeon), summing to 7.7 min.", "HSE06 single point (14 atoms, 45 k-points, spin-polarised): 26 s on 16 vCPUs (Intel Xeon).", "HSE06 DFPT permittivity and Born charges with their ground state (14 atoms, 45 k-points, further k-points of its own for the field's response, spin-polarised): 5.1 min on 32 vCPUs (Intel Xeon).", "PBEsol+U single point, 4 runs (14 atoms, spin-polarised): from 12 s (32 k-points, light settings) to 19 s (63 k-points) on 4 vCPUs (Intel Xeon), summing to 61 s.", "PBEsol+U single point (14 atoms, 243 k-points, spin-polarised): 22 s on 16 vCPUs (Intel Xeon).", "PBEsol+U search for the lowest filling of the orbitals, 2 runs (14 atoms, 18 k-points, spin-polarised, light settings): 11 to 14 s each on 4 vCPUs (Intel Xeon).", "PBEsol+U relaxation, 2 runs (14 atoms, spin-polarised): 5 s (45 k-points, 2 steps) and 23 s (63 k-points, 10 steps) on 16 vCPUs (Intel Xeon).", "PBEsol+U single point with band energies, 2 runs (14 atoms, 243 k-points, spin-polarised): 12 s (bands at 26 k-points) and 14 s (bands at 109 k-points) on 16 vCPUs (Intel Xeon).", "PBEsol+U DFPT Γ-point phonons, permittivity and Born charges with their ground state (14 atoms, 45 k-points, further k-points of its own for the field's response, spin-polarised): 50 s on 16 vCPUs (Intel Xeon).", "Together these used 6.7 vCPU-hours."]}}